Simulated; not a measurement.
{"formula": "FrAg5Cl6", "space_group": "C2/m", "property": "electric field gradients and quadrupole couplings", "method": {"name": "r²SCAN+rVV10", "program": "dft", "known_error": "In our tests on 74 crystals, 83 quadrupole couplings of various elements lay typically 10% from the measured ones, and within 25% four times in five, though small ones can be far off."}, "notes": ["The gradients are for atoms at rest. Vzz is the tensor's principal value of largest size. A coupling is the size of eQVzz/h, for the isotope's tabulated quadrupole moment Q (Stone, IAEA, INDC(NDS)-0833, 2021). A site's number counts its element's sites in the structure's order.", "We haven't compared a gradient at Fr with measurement, so the known error doesn't cover it.", "The values leave out spin–orbit coupling.", "The remaining notes are on the crystal's structure and ground state.", "Nearly all the compounds of Fr from which the hull is built are copies of like elements' compounds, so a missing competing phase is likelier than usual.", "r²SCAN+rVV10 puts Cu's and Ag's filled d levels too high, so such a compound's gap is typically 1 to 2 eV too narrow, and can close."], "structure": {"cell": {"a": 7.654, "b": 11.443, "c": 7.139, "beta": 107.76}, "sites": [["Fr", "2a", 0, 0, 0], ["Ag", "2d", 0, 0.5, 0.5], ["Ag", "4g", 0, 0.3533, 0], ["Ag", "4h", 0, 0.1596, 0.5], ["Cl", "4i", 0.2453, 0, 0.6762], ["Cl", "8j", 0.1636, 0.3156, 0.7558]], "relaxed_in": "r²SCAN+rVV10", "starting_structure": "a guess, made by putting other elements into another crystal's structure, with its cell estimated from like compounds, by learned potentials and a fit to DFT's volumes"}, "values": {"sites": {"Fr": {"Vzz_1e21_V_per_m2": -12.9, "asymmetry": 0.08}, "Ag1": {"Vzz_1e21_V_per_m2": -4.9, "asymmetry": 0.73}, "Ag2": {"Vzz_1e21_V_per_m2": -13.4, "asymmetry": 0.41}, "Ag3": {"Vzz_1e21_V_per_m2": 14.0, "asymmetry": 0.05}, "Cl1": {"Vzz_1e21_V_per_m2": 4.13, "asymmetry": 0.18, "Vzz_axis": "at 69° to its shortest bond (to Ag)", "isotope": "35Cl", "quadrupole_coupling_size_MHz": 8.16, "highest_NQR_line_MHz": 4.1}, "Cl2": {"Vzz_1e21_V_per_m2": 6.23, "asymmetry": 0.48, "Vzz_axis": "at 16° to its shortest bond (to Ag)", "isotope": "35Cl", "quadrupole_coupling_size_MHz": 12.3, "highest_NQR_line_MHz": 6.39}}}, "ground_state": {"method": "r²SCAN+rVV10", "program": "dft", "energy_above_hull_meV_per_atom": 60, "magnetic_order": "none"}, "notes_on_the_results": {"notes": ["By Löwdin's projections, Cl1's p orbital along the axis of Vzz holds 1.84 electrons, and the two across it 1.89 each on average; Cl2's p orbital along the axis of Vzz holds 1.81 electrons, and the two across it 1.90 each on average. These counts move charge from anions to cations, so they compare only between sites with like neighbours, and to about 0.03 electron. In our tests an imbalance of under 0.2 electron followed the gradient poorly."]}, "run_times": {"this_property": ["r²SCAN+rVV10 single point with electric field gradients (12 atoms, 150 k-points): 8 s on 16 vCPUs (AMD EPYC).", "r²SCAN+rVV10 single point (12 atoms, 150 k-points): 15 s on 16 vCPUs (Intel Xeon).", "Together these used 6.1 vCPU-minutes."]}}